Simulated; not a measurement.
{"formula": "NaBH4", "space_group": "P4_2/nmc", "property": "point defect", "of": {"defect": "Ca on Na's site"}, "method": {"name": "DD-RSH-CAM supercell at one k-point, with the atoms held where r²SCAN left them after a search in PBEsol, and corrected for its size", "program": "VASP 6.6.1, with our DFT code for the band gap and the permittivities, and pydefect 0.10.1 for the correction", "known_error": "Seventeen donors' levels were 0.19 eV from measured ones on average, but the six deeper than 0.1 eV were 0.4 off and the worst 1.7."}, "notes": ["Charges from +1 to −1 were calculated, in a supercell of 96 atoms whose images lie 10.4 Å apart. There, at one mean-value k-point, away from Γ, VASP relaxed eleven defect structures with PBEsol, and then, with r²SCAN, the best at each charge that the defect held. A relaxation stops, often at its first step in the second functional, once it is predicted to gain under 4 meV more in the first or 8 meV in the second, and that gain is counted. One that runs out of steps may have up to 50 meV left. The size correction (after Kumagai and Oba) uses a static permittivity of 4.9 to 7.6 by axis.", "Only the nearest neighbours are listed, so longer bonds may be left out.", "The remaining notes are on the crystal's structure and ground state.", "The gap in r²SCAN is typically 20 to 30% too narrow, by our tests."], "caution": "Some of these results are doubtful; see the notes after them.", "values": {"host_band_gap_eV": 9.95, "stable_charges": [1, 0, -1], "transition_levels": [{"charges": "+1/0", "above_valence_band_eV": 8.4, "below_conduction_band_eV": 1.55}, {"charges": "0/-1", "above_valence_band_eV": 9.12, "below_conduction_band_eV": 0.83}]}, "structure": {"origin_choice": 2, "cell": {"a": 4.294, "c": 5.802}, "sites": [["Na", "2a", 0.75, 0.25, 0.75], ["B", "2b", 0.75, 0.25, 0.25], ["H", "8g", 0.25, 0.5175, 0.6295]], "relaxed_in": "r²SCAN", "starting_structure": "a calculated one from the Materials Project"}, "ground_state": {"method": "r²SCAN", "program": "our DFT code", "energy_above_hull_meV_per_atom": 0, "magnetic_order": "none"}, "notes_on_the_results": {"notes": ["VASP then ran DD-RSH-CAM on three of the defect's structures and on the perfect cell, with the atoms held. Those are the states that were stable in r²SCAN or might become so, and the hybrid hasn't tested any other charge. The valence-band top is the perfect cell's highest level, moved by r²SCAN's step from its k-point to the true top, and the gap of 9.9 eV is DD-RSH-CAM's by our DFT code. DD-RSH-CAM's share of exact exchange falls from 100% at short range to 40% at long range, which is the inverse of the crystal's electronic permittivity, and is half way between at 0.4 Å.", "As the Fermi level rises through the gap, the defect's charge goes from +1 to 0, then −1. (+1/0) lies 8.40 eV above the valence-band top and 1.55 eV below the conduction-band bottom. (0/−1) lies 9.12 eV above the valence-band top and 0.83 eV below the conduction-band bottom.", "Counting from the valence-band top, the study from r²SCAN's energies, in HSE06's gap of 7.6 eV, has (+1/0) at 6.44 eV; (0/−1) at 7.18 eV. That puts (+1/0) 1.18 eV and (0/−1) 0.43 eV below HSE06's conduction-band bottom.", "At a charge of +1, it has 12 H at 2.36 to 2.45 Å and 2 B at 2.83 Å, where Na had 12 H at 2.42 to 2.53 Å and 2 B at 2.90 Å. At a charge of 0, with one unpaired electron and 56% of the atoms' spin on one Ca, it has 12 H at 2.37 to 2.48 Å and 2 B at 2.86 Å, where Na had 12 H at 2.42 to 2.53 Å and 2 B at 2.90 Å. At a charge of −1, it has 12 H at 2.38 to 2.48 Å and 2 B at 2.85 Å, where Na had 12 H at 2.42 to 2.53 Å and 2 B at 2.90 Å.", "In r²SCAN another spin lay about as low at a charge of −1. The hybrid wasn't run with that spin, so such a charge may be more stable than it seems here."]}, "run_times": {"this_property": ["Our DFT code, r²SCAN DFPT permittivity and Born charges with their ground state (12 atoms, 96 k-points, further k-points of its own for the field's response): 9 s on 4 vCPUs (Intel Xeon).", "Our DFT code, RPA@r²SCAN dielectric matrix at one q-point with its ground state (12 atoms, 4 k-points, 960 empty bands, 150 eV screening cutoff): 8 s on 16 vCPUs (AMD EPYC).", "Our DFT code, DD-RSH-CAM single point (12 atoms, 54 k-points): 9 s on 16 vCPUs (AMD EPYC).", "Our DFT code, DD-RSH-CAM's screened stand-in single point with band energies (12 atoms, 54 k-points, bands at 4 k-points): 15 s on 16 vCPUs (AMD EPYC).", "Our DFT code, r²SCAN single point, 2 runs (12 atoms): 5 s (96 k-points) and 5 s (360 k-points) on 4 vCPUs (Intel Xeon).", "Our DFT code, HSE06 single point with band energies (12 atoms, 54 k-points, bands at 4 k-points): 10 s on 16 vCPUs (AMD EPYC).", "Our DFT code, r²SCAN single point with band energies (12 atoms, 245 k-points, bands at 4 k-points): 4 s on 4 vCPUs (AMD EPYC).", "Our DFT code, r²SCAN DFPT Γ-point phonons, permittivity and Born charges with their ground state (12 atoms, 96 k-points, further k-points of its own for the field's response): 17 s on 4 vCPUs (Intel Xeon Platinum 8488C).", "pydefect, finite-size charge corrections, 14 runs: 2 to 4 s each on 4 vCPUs (AMD EPYC), summing to 33 s.", "Its runs, timed or not, include those on the perfect crystal, and the semilocal search for the defect's structures."]}}